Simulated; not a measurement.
{"formula": "NpO2(IO3)2", "space_group": "P2_1/c", "property": "Mössbauer parameters", "of": {"nucleus": "237Np"}, "method": {"name": "r²SCAN+rVV10", "program": "dft", "known_error": "In our tests its isomer shifts missed 6 measured ones by 6 mm/s on average, of a range of 92."}, "notes": ["The parameters are for atoms at rest. They are calculated with harder PAW data than usual. Velocities are for the γ ray of 59.54 keV. The coupling is eQVzz, for the ground level's tabulated quadrupole moment Q of +3886 mb (Stone, IAEA, INDC(NDS)-0833, 2021).", "The isomer shift is against NpAl₂, from the density at the nucleus by a straight line that is fitted to the measured shifts of 6 sites. So few sites, of which only one is in a metal, make the known error itself unsure. The one of Np(VI) was missed by 16 mm/s when it was left out of the fit. We haven't compared this nucleus's calculated couplings with measured ones.", "Spin–orbit coupling is left out, which can move the gradients at and beside Np and I. In our tests it moved some heavy elements' by next to nothing, and Bi's in Bi₂Se₃ by over half.", "The gradients are those of the magnetic state, whose order, uneven filling of the orbitals or slight distortion can give a site a gradient or an asymmetry that the structure's symmetry forbids.", "The remaining notes are on the crystal's structure and ground state.", "A partly filled 5f shell has several states in r²SCAN, and a calculation can end in one that is up to 0.1 eV per atom above the lowest, with another gap and another ranking of the magnetic orders.", "The ground state's moments on neptunium are the spins alone, without the orbital moments that spin–orbit coupling brings. The real moments on neptunium, and their order, may be quite different, or they may vanish.", "r²SCAN puts the filled 5f levels of neptunium too high and the empty ones too low, so the real gap may be much wider than r²SCAN's, as it was by 1.5 to 2 eV in our tests of three dioxides.", "The ground state's two gaps alone don't show whether spin–orbit coupling has inverted the bands.", "With spin–orbit coupling a gap in r²SCAN+rVV10 is usually too narrow, unless the bands are inverted, so it needn't be nearer the real one than the gap without.", "r²SCAN+rVV10 can choose the wrong magnetic order, or give one to a crystal that really has none."], "caution": "The crystal's structure or ground state is in some doubt; see the notes after the results.", "values": {"sites": {"Np": {"isomer_shift_mm_per_s": -46, "quadrupole_coupling_mm_per_s": null}}}, "structure": {"cell": {"a": 4.183, "b": 16.757, "c": 5.51, "beta": 118.15}, "sites": [["Np", "2a", 0, 0, 0], ["I", "4e", 0.3971, 0.1632, 0.7288], ["O", "4e", 0.1629, 0.6321, 0.7388], ["O", "4e", 0.185, 0.052, 0.3153], ["O", "4e", 0.422, 0.0651, 0.8972], ["O", "4e", 0.4336, 0.7225, 0.4631]], "relaxed_in": "r²SCAN+rVV10", "starting_structure": "a guess, made by putting other elements into another crystal's structure, and relaxing or resizing it with learned potentials"}, "ground_state": {"method": "r²SCAN+rVV10", "program": "dft", "energy_above_hull_meV_per_atom": 0, "magnetic_order": "ferromagnetic", "kind_of_order_is_decided_in_this_method": false}, "notes_on_the_results": {"notes": ["At Np the calculation gives a quadrupole coupling eQVzz of +213.60 mm/s, from Vzz = +109 towards a neighbouring O and η = 0.24, with Vzz in 10²¹ V/m².", "No quadrupole coupling is given as a value, since the f shell may be partly filled, and this calculation can't be relied on for which of its orbitals are filled.", "No hyperfine field is given, since at Np it usually comes mostly from the 5f electrons' orbital moment, which needs spin–orbit coupling.", "The remaining notes are on the crystal's structure and ground state.", "The magnetic order is undecided, since the lowest states are too close to rank with confidence.", "The gap depends on the order: in r²SCAN+rVV10 and on the same k-points, another state, with opposed spins and no net moment, has a gap that is 0.06 eV wider."]}, "run_times": {"this_property": ["r²SCAN+rVV10 single point with electric field gradients (22 atoms, 144 k-points, spin-polarised, 800 eV cutoff): 5.2 min on 16 vCPUs (Intel Xeon)."]}}